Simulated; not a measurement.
{"formula": "LiLa2Ni4Si3", "space_group": "P-4m2", "property": "plasma frequency and Fermi velocity", "method": {"name": "r²SCAN", "program": "The DFT code and BoltzTraP2 26.3.1", "known_error": "In our tests on 28 metals, its plasma frequencies missed the measured ones by 13% in the median and were mostly too high, most of all in the magnets Fe and FeSn, at 1.7 and 2.6 times the measured."}, "notes": ["BoltzTraP2 interpolated the bands from 312 irreducible k-points. The sums over the Fermi surface are at 300 K, without spin–orbit coupling. The plasma frequency is Drude's, unscreened. All electrons are taken to have one mean free path λ, which isn't calculated. Correlations that make electrons heavier are left out."], "structure": {"cell": {"a": 4.099, "c": 9.611}, "sites": [["Li", "1a", 0, 0, 0], ["La", "2g", 0, 0.5, 0.2499], ["Ni", "1c", 0.5, 0.5, 0.5], ["Ni", "1d", 0, 0, 0.5], ["Ni", "2g", 0, 0.5, 0.8686], ["Si", "1b", 0.5, 0.5, 0], ["Si", "2g", 0, 0.5, 0.6212]], "relaxed_in": "r²SCAN", "starting_structure": "a calculated one from the Alexandria database"}, "values": {"plasma_frequency_eV": 3.58, "rms_fermi_velocity_1e5_m_per_s": 3.22, "resistivity_times_mean_free_path_1e-16_ohm_m2": 14.2, "lowest_plasma_frequency_eV": 2.51, "highest_plasma_frequency_eV": 4.0, "resistivity_times_mean_free_path_along_best_axis_1e-16_ohm_m2": 11.7, "resistivity_times_mean_free_path_along_worst_axis_1e-16_ohm_m2": 24.2}, "ground_state": {"method": "r²SCAN", "program": "dft", "energy_above_hull_meV_per_atom": 18, "magnetic_order": "none"}, "notes_on_the_results": {"notes": ["The plasma frequency is 4.00 eV in the ab plane and 2.51 along c, with a root mean square of 3.58. On their own k-mesh, these sums have 0.76 states per eV and atom at the Fermi level.", "The resistivity times λ is 11.7 × 10⁻¹⁶ Ω m² in the ab plane and 24.2 along c, with a harmonic mean of 14.2."]}, "run_times": {"this_property": ["r²SCAN single point with band energies (10 atoms, 256 k-points, bands at 56 k-points): 19 s on 4 vCPUs (Intel Xeon).", "r²SCAN single point with band energies, 4 runs (10 atoms, 256 k-points): from 11 s (bands at 135 k-points) to 27 s (bands at 320 k-points) on 16 vCPUs, summing to 66 s.", "BoltzTraP2, band interpolation and Boltzmann transport, 3 runs (10 atoms, 7 bands): from 4 s (135 irreducible k-points) to 5 s (56 irreducible k-points) on 4 vCPUs (Intel Xeon), summing to 13 s.", "Together these used 20 vCPU-minutes."]}}